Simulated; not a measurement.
{"formula": "Ba2CdAs2", "space_group": "Cmc2_1", "property": "Seebeck coefficient against doping and temperature", "of": {"carriers": "holes"}, "method": {"name": "Boltzmann equation at a constant relaxation time, on r²SCAN's bands with spin–orbit coupling and without rVV10", "program": "The DFT code and BoltzTraP2 26.3.1", "known_error": "In our tests on 18 doped crystals with gaps under 1 eV in r²SCAN, it missed 76 measured coefficients by 24 μV/K in the median, and nine in ten by under 100. Our checks add no k-points between the lines that a note describes, so a value can occasionally be off by several times what they show, above all where many bands cross near an edge, as in a supercell."}, "notes": ["Each mass is that of one parabolic band with as many holes and the same conductivity or Seebeck coefficient. Those are of the holes alone, and count the undoped crystal's own among them.", "The values without an axis are for grains of all orientations side by side.", "While one sign of carrier conducts, the coefficient depends on how the relaxation time changes with energy, and not on its length. The second set of values has scattering in proportion to the density of states, which in doped crystals missed measurements by more, nearly always falling short, and sometimes had the wrong sign.", "Doping only moves the Fermi level in the static crystal's bands, which is crude at 10²¹ per cm³. Phonon drag and polarons are left out, and whether the crystal can be so doped or so heated isn't calculated."], "caution": "Some of these results are doubtful; see the notes after them.", "values": {"net_doping_per_cm3": [1e+18, 1e+19, 1e+20, 1e+21], "seebeck_coefficient_microvolt_per_K": {"300 K": [407, 221, 94, 39], "600 K": [539, 345, 180, 73], "900 K": [441, 425, 244, 103]}, "seebeck_coefficient_with_scattering_by_density_of_states_microvolt_per_K": {"300 K": [335, 150, 24, -3], "600 K": [439, 246, 79, 4], "900 K": [-51, 304, 134, 16]}, "seebeck_coefficient_by_axis_microvolt_per_K": {"a": {"300 K": [404, 217, 88, 41], "600 K": [532, 338, 174, 76], "900 K": [517, 421, 240, 105]}, "b": {"300 K": [411, 224, 91, 40], "600 K": [536, 342, 174, 75], "900 K": [358, 419, 240, 105]}, "c": {"300 K": [420, 236, 120, 34], "600 K": [572, 379, 211, 64], "900 K": [330, 447, 263, 95]}}, "conductivity_over_relaxation_time_1e18_per_ohm_m_s": {"300 K": [0.059, 0.56, 4.2, 25], "600 K": [0.043, 0.42, 3.6, 23], "900 K": [0.04, 0.32, 3.0, 20]}, "conductivity_over_relaxation_time_by_axis_1e18_per_ohm_m_s": {"a": {"300 K": [0.11, 1.1, 7.7, 41], "600 K": [0.079, 0.77, 6.5, 39], "900 K": [0.067, 0.58, 5.2, 35]}, "b": {"300 K": [0.04, 0.38, 2.9, 15], "600 K": [0.029, 0.29, 2.4, 14], "900 K": [0.029, 0.22, 2.0, 13]}, "c": {"300 K": [0.022, 0.21, 1.9, 17], "600 K": [0.02, 0.2, 1.9, 15], "900 K": [0.024, 0.17, 1.7, 13]}}, "undoped_seebeck_coefficient_microvolt_per_K": {"600 K": -326, "900 K": -236}, "undoped_seebeck_coefficient_with_scattering_by_density_of_states_microvolt_per_K": {"600 K": -626, "900 K": -430}, "undoped_seebeck_coefficient_by_axis_microvolt_per_K": {"a": {"600 K": -9, "900 K": -57}, "b": {"600 K": -476, "900 K": -317}, "c": {"600 K": -544, "900 K": -372}}, "undoped_conductivity_over_relaxation_time_1e18_per_ohm_m_s": {"600 K": 0.0013, "900 K": 0.031}, "undoped_conductivity_over_relaxation_time_by_axis_1e18_per_ohm_m_s": {"a": {"600 K": 0.0014, "900 K": 0.035}, "b": {"600 K": 0.0013, "900 K": 0.03}, "c": {"600 K": 0.0011, "900 K": 0.028}}, "undoped_carriers_of_each_sign_per_cm3": {"600 K": 8100000000000000.0, "900 K": 2.4e+17}, "fermi_level_below_the_valence_band_top_eV": {"300 K": [-0.06, 0.01, 0.12, 0.32], "600 K": [-0.19, -0.06, 0.08, 0.3], "900 K": [-0.35, -0.17, 0.02, 0.27]}, "conductivity_mass_in_electron_masses": {"300 K": [0.48, 0.51, 0.68, 1.1], "600 K": [0.66, 0.67, 0.78, 1.2], "900 K": [0.87, 0.88, 0.95, 1.4]}, "seebeck_mass_in_electron_masses": {"300 K": [0.51, 0.53, 0.72, 1.3], "600 K": [0.71, 0.73, 0.87, 1.3], "900 K": [0.92, 0.93, 1.0, 1.2]}, "highest_power_factor_over_relaxation_time_1e10_W_per_m_K2_s": {"300 K": 4.9, "600 K": 15, "900 K": 24}, "doping_at_that_power_factor_per_cm3": {"300 K": 4e+20, "600 K": 4e+20, "900 K": 5e+20}, "seebeck_coefficient_at_that_power_factor_microvolt_per_K": {"300 K": 65, "600 K": 111, "900 K": 143}, "with_a_coefficient_of_at_least_100_microvolt_per_K": {"highest_power_factor_over_relaxation_time_1e10_W_per_m_K2_s": {"300 K": 3.5}, "doping_at_that_power_factor_per_cm3": {"300 K": 8e+19}, "seebeck_coefficient_at_that_power_factor_microvolt_per_K": {"300 K": 101}}, "gap_of_these_bands_eV": 0.78}, "structure": {"cell": {"a": 4.596, "b": 17.388, "c": 8.071}, "sites": [["Ba", "4a", 0, 0.0388, 0], ["Ba", "4a", 0, 0.204, 0.335], ["Cd", "4a", 0, 0.406, 0.1481], ["As", "4a", 0, 0.1715, 0.7277], ["As", "4a", 0, 0.4403, 0.8001]], "relaxed_in": "r²SCAN+rVV10", "starting_structure": "a measured one from the Crystallography Open Database"}, "ground_state": {"method": "r²SCAN+rVV10", "program": "dft", "energy_above_hull_meV_per_atom": 0, "magnetic_order": "none"}, "notes_on_the_results": {"notes": ["The undoped crystal's own electrons and holes change the coefficient by 10 μV/K or more up to 10¹⁸ per cm³ at 900 K, and the second set's often at heavier doping and lower temperature too. Those values hang on the gap, and on giving electrons and holes the same relaxation time. r²SCAN usually makes a gap too narrow. HSE06 gives these bands a gap of 1.03 eV.", "The bands have a gap of 0.78 eV, against a gap of 0.82 eV without spin–orbit coupling.", "Within 0.3 eV of their top, the valence bands have maxima at Γ (one valley) and at Γ (one valley, 0.17 eV lower).", "The sums count the calculated bands' states within 1.2 eV of the band edges, with BoltzTraP2's limit on the Fermi function's argument (fd._FD_XMAX) set to 60. For the second set, our script finds the mean squared velocity at each energy in bins of 0.005 meV, on up to eight randomly shifted k-meshes.", "BoltzTraP2 interpolated the bands from 363 k-points that symmetry leaves distinct, and misses further points near the edges by about 1 meV. The crystal's lattice planes lie up to 8.7 Å apart, so each k-point near a band edge was put on a line of 16 across the zone, at right angles to those planes. As a check, the sums were repeated with lines of half as many, and with a Fourier series that is smoother from one line to the next, each time with other random shifts. That changes the given tables of Seebeck coefficients and conductivities by 2% or less, with a coefficient's size taken as at least 86 μV/K and at most 500.", "The undoped values hang on the gap, and the coefficient above all on the assumption that electrons and holes have the same relaxation time. At 600 K they hold only for a perfect crystal, since a real one's defects can outnumber so few carriers. At 300 K so few carriers cross the gap that they aren't given.", "The highest power factor is sought among the dopings of 10¹⁷ to 10²¹ per cm³ that give the coefficient the carriers' own sign, and leave the Fermi level within 0.5 eV of the gap. At 300 K its coefficient is under 100 μV/K in size, so the carriers' own conduction of heat would leave a poor thermoelectric.", "The remaining notes are on the crystal's structure and ground state.", "Learned potentials relaxed some other structures of this formula and put them higher, and DFT didn't calculate them, so one may still be lower.", "At its size, the gap in r²SCAN+rVV10 is typically 20 to 40% too narrow, by our tests, and can be under half the real one."]}, "run_times": {"this_property": ["r²SCAN single point, 2 runs (10 atoms): 15 s (36 k-points) and 31 s (144 k-points) on 4 vCPUs (AMD EPYC).", "r²SCAN single point with band energies (10 atoms, 80 k-points, bands at 102 k-points): 18 s on 16 vCPUs (AMD EPYC).", "r²SCAN single point with band energies (10 atoms, 80 k-points, bands at 4 k-points): 21 s on 4 vCPUs (AMD EPYC).", "r²SCAN+SOC single point with band energies, 4 runs (10 atoms, 60 k-points): from 17 s (bands at 4 k-points) to 51 s (bands at 61 k-points) on 16 vCPUs (AMD EPYC), summing to 2.1 min.", "r²SCAN+SOC single point with band energies, 2 runs (10 atoms, 60 k-points): 1.8 min (bands at 131 k-points) and 2.1 min (bands at 132 k-points) on 16 vCPUs (Intel Xeon).", "BoltzTraP2, band interpolation and Boltzmann transport, 3 runs (10 atoms, 20 bands): from 36 s to 72 s (both of those: 363 irreducible k-points) on 4 vCPUs (AMD EPYC), summing to 2.8 min.", "BoltzTraP2, band interpolation and search for valleys (10 atoms, 20 bands, 106 irreducible k-points): 7 s on 4 vCPUs (Intel Xeon).", "Together these used 2.0 vCPU-hours."]}}